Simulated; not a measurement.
{"formula": "ScPd2Si", "space_group": "Pnma", "property": "orbital make-up of the electronic states", "method": {"name": "r²SCAN, with Löwdin's projections of the states", "program": "our DFT code", "known_error": "In our tests on 61 crystals, our DFT code and VASP agreed within 0.05 eV on a centre and 1 point on a share nine times in ten, but another choice of orbitals often changes a share by 10 to 60% of itself, and typically moves a centre by 0.1 eV, or by 0.3 for an early metal's d and 0.7 for a metal's p."}, "notes": ["Our DFT code projects the states on free atoms' orbitals, made orthogonal by Löwdin's method, and our own script averages over energy, so counts and shares are approximate.", "A shell's centre is the mean energy of the middle 80% of its filled states, over all its element's atoms, and its marks are the means around their 10% and 90% points. Its count includes its share of the bonds, so a formally empty shell has one too.", "Energies are from the Fermi level, and states are counted down to −12 eV, or −17 for Sc 3d and Si 3p. A shell may have gaps between its marks, so its centre is a mean and needn't be a level. Weight in a distant band can pull a mark far out, and the centre too.", "Densities of states are of both spins, and are converged to about 5%, except beside narrow peaks and in dips. Those at the Fermi level are averaged over about 0.1 eV, so beside a steep edge they take in its tail.", "The rest of the states lies in shells that aren't named, such as most elements' outer s, or in no orbital, as between the atoms. Most metals' empty p shells aren't projected on, so their neighbours' counts and shares take in part of that weight.", "The d shell of Sc is wide enough to take in part of the neighbours' states, so its weight in the filled states and at the Fermi level can be too high."], "caution": "The crystal's structure or ground state is in some doubt; see the notes after the results.", "structure": {"cell": {"a": 7.022, "b": 6.937, "c": 5.265}, "sites": [["Sc", "4c", 0.0272, 0.25, 0.1356], ["Pd", "8d", 0.1806, 0.0518, 0.5972], ["Si", "4c", 0.3808, 0.25, 0.8684]], "relaxed_in": "r²SCAN", "starting_structure": "a calculated one from the Open Quantum Materials Database"}, "values": {"filled_shells": {"Sc 3d": {"electrons_per_atom": 1.7, "centre_eV": -2.4, "lower_mark_eV": -6.0, "upper_mark_eV": -0.3}, "Pd 4d": {"electrons_per_atom": 9.3, "centre_eV": -3.87, "lower_mark_eV": -5.6, "upper_mark_eV": -2.2}, "Si 3p": {"electrons_per_atom": 3.1, "centre_eV": -3.88, "lower_mark_eV": -6.3, "upper_mark_eV": -0.8}}, "states_at_the_fermi_level_per_eV_per_atom": 0.41, "mean_states_per_eV_per_atom_in_ranges_from_the_fermi_level": {"−1.5 to 0 eV": 0.43, "−0.3 to 0 eV": 0.34, "0 to 0.3 eV": 0.49, "0 to 1.5 eV": 0.58}, "shares_at_the_fermi_level_percent": {"Sc 3d": 39, "Si 3p": 20, "Pd 4d": 19, "the rest": 21}, "states_at_the_fermi_level_per_eV_per_atom_of_its_element": {"Sc 3d": 0.64, "Pd 4d": 0.16, "Si 3p": 0.33}}, "ground_state": {"method": "r²SCAN", "program": "our DFT code", "energy_above_hull_meV_per_atom": 0, "magnetic_order": "none"}, "notes_on_the_results": {"notes": ["Within 1.5 eV of the Fermi level the density of states, per eV and atom and averaged over about 0.1 eV, is highest (0.84) at the upper end of that range. Within 1.5 eV of the Fermi level it is lowest (0.35) at −0.25 eV.", "The remaining notes are on the crystal's structure and ground state.", "Learned potentials relaxed some other structures of this formula and put them higher, and DFT didn't calculate them, so one may still be lower."]}, "run_times": {"this_property": ["Our DFT code, r²SCAN single point with density of states (16 atoms, 175 k-points, 1,300-point k-mesh for the density of states): 46 s on 16 vCPUs (AMD EPYC)."]}}